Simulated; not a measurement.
{"formula": "Sr3SnN", "space_group": "Pm-3m", "property": "phonon spectrum", "method": {"name": "harmonic phonons by finite displacements in r²SCAN+rVV10", "program": "The DFT code for the forces and phonopy 4.13 for the interpolation, with our own scripts for the force constants and sums", "known_error": "In our tests on crystals that r²SCAN makes magnetic metals, the highest optical frequency at Γ, without any longitudinal shift, was typically 4% from the measured one and at worst 19% (12 crystals), but it gave a stable ferromagnet (hcp Co) a large imaginary mode in two programs."}, "notes": ["The force constants are from frozen waves at 5 distinct wavevectors, on a superlattice that is at least 14 Å across.", "The electrons are smeared by 0.15 eV, which weakens any anomaly that comes from the Fermi surface.", "The sums over the modes are given whether or not the crystal survives to each temperature, and leave out anharmonicity, thermal expansion, the electrons' part and the spins' part.", "The k-points can move a metal's low modes far: in our tests a denser mesh raised one by half in one metal, and made a large imaginary one real in another.", "The spectrum is that of this magnetic state, and weak moments that the real metal lacks could hide an instability.", "An instability that the Fermi surface causes between the calculated wavevectors could be missed, as could a weak one to a uniform strain.", "The Debye temperature is that of a Debye spectrum with the same mean frequency, and can lie far from the usual one, which rests on the sound waves.", "The dispersion's lines are in the reciprocal axes of the conventional cell, and run from Γ up to the wave that doubles the primitive cell. A point with * is interpolated, which is least sure for the lowest branches, and can make a real mode imaginary.", "The values leave out spin–orbit coupling."], "caution": "The crystal's structure or ground state is in some doubt; see the notes after the results.", "structure": {"cell": {"a": 5.212}, "sites": [["Sr", "3c", 0, 0.5, 0.5], ["Sn", "1a", 0, 0, 0], ["N", "1b", 0.5, 0.5, 0.5]], "relaxed_in": "r²SCAN+rVV10", "starting_structure": "a calculated one, made by putting other elements into a structure from the Materials Project or the Crystallography Open Database and relaxing it with the learned potential PET-OMat"}, "values": {"has_imaginary_modes": false, "highest_frequency_cm-1": 351, "optical_frequencies_at_gamma_cm-1": [83, 83, 83, 91, 91, 91, 161, 161, 161, 241, 241, 241], "frequencies_at_zone_boundary_cm-1": {"R": [42, 42, 42, 77, 77, 77, 115, 115, 135, 135, 135, 203, 347, 347, 347], "M": [46, 74, 77, 77, 94, 94, 98, 98, 116, 120, 132, 169, 266, 351, 351], "X": [68, 68, 69, 69, 83, 84, 91, 103, 103, 144, 144, 146, 246, 246, 328]}, "dispersion_cm-1": {"(ζ, 0, 0)": {"ζ = 0": [0, 0, 0, 83, 83, 83, 91, 91, 91, 161, 161, 161, 241, 241, 241], "ζ = 1/8*": [21, 21, 33, 83, 84, 84, 90, 90, 92, 159, 159, 159, 241, 241, 255], "ζ = 1/4*": [41, 41, 58, 82, 82, 84, 93, 93, 93, 154, 154, 154, 243, 243, 287], "ζ = 3/8*": [57, 57, 75, 76, 76, 83, 93, 100, 100, 148, 148, 148, 245, 245, 317], "ζ = 1/2": [68, 68, 69, 69, 83, 84, 91, 103, 103, 144, 144, 146, 246, 246, 328]}, "(ζ, ζ, 0)": {"ζ = 0": [0, 0, 0, 83, 83, 83, 91, 91, 91, 161, 161, 161, 241, 241, 241], "ζ = 1/8*": [26, 29, 46, 81, 85, 85, 89, 91, 93, 155, 157, 159, 243, 255, 258], "ζ = 1/4*": [47, 55, 74, 74, 82, 87, 89, 92, 106, 142, 148, 160, 250, 293, 298], "ζ = 3/8*": [52, 71, 73, 76, 90, 92, 93, 95, 117, 125, 137, 166, 261, 334, 336], "ζ = 1/2": [46, 74, 77, 77, 94, 94, 98, 98, 116, 120, 132, 169, 266, 351, 351]}, "(ζ, ζ, ζ)": {"ζ = 0": [0, 0, 0, 83, 83, 83, 91, 91, 91, 161, 161, 161, 241, 241, 241], "ζ = 1/8*": [32, 32, 56, 79, 85, 85, 89, 93, 93, 154, 154, 160, 255, 259, 259], "ζ = 1/4": [53, 53, 67, 74, 77, 77, 102, 109, 109, 138, 138, 171, 296, 303, 303], "ζ = 3/8*": [51, 52, 52, 74, 74, 75, 118, 118, 125, 130, 130, 192, 335, 338, 338], "ζ = 1/2": [42, 42, 42, 77, 77, 77, 115, 115, 135, 135, 135, 203, 347, 347, 347]}}, "density_of_states": {"bin_width_cm-1": 20, "percent_of_modes": [0, 1, 9, 22, 15, 11, 10, 7, 4, 1, 0, 0, 4, 3, 3, 3, 4, 3]}, "mean_frequency_cm-1": 138, "mean_frequency_by_element_cm-1": {"Sr": 106, "Sn": 74, "N": 296}, "debye_temperature_of_the_mean_frequency_K": 264, "widest_gap_cm-1": 38, "branch_groups": [{"branches": 12, "range_cm-1": [0, 203], "kinetic_energy_percent": {"Sr": 75, "Sn": 25}}, {"branches": 3, "range_cm-1": [241, 351], "kinetic_energy_percent": {"N": 98}}], "zero_point_energy_meV_per_atom": 25.6, "vibrational_free_energy_meV_per_atom": {"50 K": 25, "100 K": 19, "200 K": -7, "298 K": -43, "600 K": -198, "1000 K": -463}, "vibrational_entropy_J_per_K_mol_atoms": {"50 K": 6.4, "100 K": 16.6, "200 K": 30.9, "298 K": 40.1, "600 K": 57.1, "1000 K": 69.8}, "isochoric_heat_capacity_J_per_K_mol_atoms": {"50 K": 11.1, "100 K": 18.1, "200 K": 22.5, "298 K": 23.7, "600 K": 24.6, "1000 K": 24.8}, "isochoric_specific_heat_at_298_K_J_per_g_K": 0.3, "mean_on_site_force_constant_N_per_m": {"Sr": 66, "Sn": 40, "N": 74}, "rms_displacement_along_one_axis_at_298_K_Å": {"Sr": 0.109, "Sn": 0.114, "N": 0.095}, "rms_displacement_along_one_axis_at_0_K_Å": {"Sr": 0.046, "Sn": 0.045, "N": 0.065}}, "ground_state": {"method": "r²SCAN+rVV10", "program": "dft", "energy_above_hull_meV_per_atom": 10, "magnetic_order": "ferromagnetic", "kind_of_order_is_decided_in_this_method": false}, "notes_on_the_results": {"notes": ["The zone's boundary is listed only where a wave doubles the cell. The softest mode there has 100% of its kinetic energy on Sr. Sr moves furthest.", "The forces are those of its calculated ferromagnetic order at 0 K.", "The remaining notes are on the crystal's structure and ground state.", "The magnetic order is undecided, since the lowest states are too close to rank with confidence. DFT often gives a metal weak moments that the real one lacks, so this one's may not be real.", "The moments vanish in a run with spin–orbit coupling, so the magnetic order that is given may exist only without it."]}, "run_times": {"this_property": ["r²SCAN+rVV10 single point (5 atoms, 1,024 k-points, spin-polarised): 44 s on 4 vCPUs (Intel Xeon).", "r²SCAN+rVV10 single point, 11 runs (spin-polarised): from 47 s (5 atoms, 1,024 k-points) to 9.3 min (20 atoms, 256 k-points) on 16 vCPUs, summing to 38 min.", "phonopy, phonon spectrum and thermal properties from given force constants (5 atoms): 2 s on 4 vCPUs (AMD EPYC).", "phonopy, phonon density of states from given force constants (5 atoms): 2 s on 4 vCPUs (AMD EPYC).", "phonopy, phonon dispersion from given force constants (5 atoms): 2 s on 4 vCPUs (AMD EPYC).", "Together these used 10 vCPU-hours."]}}